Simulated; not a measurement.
{"material": "amorphous SiO₂/largely crystalline HfO₂ with an oxide layer of 75% Mg and 25% Ba", "family": "dipole layers between amorphous silica and largely crystalline hafnia", "design": {"dopant": "Mg", "codopant": "Ba", "share": 25}, "added_cations_1e14_per_cm2": {"Ba": 1.81, "Mg": 5.44}, "method": "Learned potentials made this structure. NEP89 quenched the two films, and PET-MAD relaxed them, and then, with every mass set to 25 u, melted the middle of the stack at 5000 K, held it at 3200 K for 4.5 ps, cooled it to 1400 K in 9 ps and then to 100 K, and relaxed it. r²SCAN at 500 eV (PAW, Γ point, dipole correction) then relaxed it for up to 12 steps, towards 0.12 eV/Å. Atoms tagged 0 stayed where the potentials put them, and those tagged 2 moved as one body. The undoped stacks' and crystalline oxides' values were calculated beforehand in the DFT code, with the same PAW files. A threshold shift is the vacuum step of a blank, which is the same stack with a layer of HfO₂, less this stack's.", "check_against_measurements": "This method missed its check: for six elements, differences between mean shifts were 0.32 V off, where 0.25 was allowed and predicting no change gives 0.44. That supports a large change's direction, and not its size. The other quantities are unchecked. No measured shift was compared for Ba.", "limits": "There is no silicon channel, gate metal or fixed charge, and the layer was put at the interface by hand. The potentials have no explicit long-range electrostatics. PET-MAD's energies favour large dipoles more than r²SCAN's do, so it probably exaggerates differences between layers. The slab's free faces can set its gap. The melt's height is fixed by an assumed volume for each oxide, which the added thickness mostly repeats.", "note": "This is one small glass. Its step scatters from glass to glass by 0.6 to 1.2 V, depending on the layer, so only the mean of many is a prediction. A state's shares are as the DFT code divides it among the atoms, and another division would give other shares.", "zero_of_the_shifts": "The blank only adds HfO₂ to HfO₂, which should shift nothing, yet its vacuum step lies 0.26 ± 0.05 V from that of the stack with no layer, for an unknown cause. So the zero of these shifts is unsure by about that much, and those from the blank were mostly more negative than the measured ones.", "threshold_shift_of_all_cells_V": {"mean": -0.705, "standard_error": 0.079, "cells": 128, "mean_from_the_stack_with_no_layer": -0.441}, "r2SCAN": {"vacuum_step_hafnia_less_silica_eV": -1.566, "slab_gap_eV": 4.182, "highest_filled_state_shares": {"Si": 0.0, "O": 0.93, "Hf": 0.03, "Mg": 0.01, "Ba": 0.02}, "lowest_empty_state_shares": {"Si": 0.0, "O": 0.39, "Hf": 0.61, "Mg": 0.0, "Ba": 0.0}, "threshold_shift_V": -0.275, "largest_force_left_eV_per_angstrom": 0.083, "dopants": {"Ba": {"effective_coordination_number": 4.48, "oxygen_bond_angstrom": 2.697, "share_of_its_oxygens_on_Si": 0.56, "share_of_its_oxygens_on_Hf": 0.56}, "Mg": {"effective_coordination_number": 4.44, "oxygen_bond_angstrom": 2.045, "share_of_its_oxygens_on_Si": 0.47, "share_of_its_oxygens_on_Hf": 0.58}}, "Si_O_Si_bridges": 43, "oxygens_on_one_Si": 10, "O_O_bonds": 0}, "structure_from_the_learned_potentials": {"cell_angstrom": [10.5, 10.5, 28.0], "elements": "Si O O O O Si Si O O O Si O Si O O Si Si O Si Si O O O O O O O Si O O Si O O O O O O O Si O Si Si O O Si O Si O O O O Si O O O O Si O O O Si O O Si O O Si O O Si Si Si O O O O Hf O O Hf Hf O O O O O Hf O O O O O Hf O O O Hf O O O O O O Hf O O Hf Hf Hf O O O O O Hf O O Hf Hf Hf O O Hf O O Hf O O O O Hf Hf O O Hf O Hf O Hf Hf O Hf Hf O O O Mg O O Mg Ba O Mg Mg O Mg Ba O O Mg", "tags": "1111101001001000110101010100110100111100100110101001001000011110010110111121112112111211121211222122111121221212211111122222212121221122221222221111111111111111", "positions_angstrom": [[7.645, 3.444, 14.439], [3.236, 9.275, 13.538], [4.379, 7.596, 11.92], [7.489, 10.227, 10.465], [6.646, 2.844, 15.627], [1.683, 9.349, 5.723], [9.156, 6.809, 9.46], [3.358, 4.165, 8.319], [4.925, 0.256, 5.481], [8.051, 7.699, 10.247], [9.61, 0.079, 5.908], [5.833, 0.377, 7.948], [4.144, 1.544, 11.121], [0.012, 7.313, 8.6], [5.95, 8.423, 5.151], [5.747, 9.278, 8.218], [8.639, 2.73, 9.705], [9.969, 3.605, 9.523], [7.364, 8.308, 5.996], [6.325, 3.689, 11.504], [2.105, 6.207, 7.567], [5.477, 5.076, 11.311], [8.967, 1.576, 5.73], [8.496, 10.424, 12.927], [4.511, 8.769, 7.272], [5.64, 8.706, 9.728], [7.072, 8.589, 7.579], [4.584, 9.181, 5.678], [9.128, 1.614, 10.887], [1.024, 0.553, 12.185], [1.116, 0.447, 8.028], [3.315, 2.155, 12.338], [8.209, 4.13, 6.42], [3.106, 8.949, 5.0], [7.354, 9.106, 14.987], [9.725, 5.92, 10.705], [5.594, 2.283, 11.167], [4.155, 10.389, 11.314], [8.014, 2.541, 6.652], [8.266, 6.064, 8.32], [7.029, 9.86, 13.552], [0.682, 6.831, 7.195], [0.907, 7.991, 6.117], [9.942, 9.464, 11.002], [3.519, 9.01, 11.979], [1.533, 2.036, 8.013], [8.795, 0.071, 11.323], [8.243, 2.182, 8.224], [1.525, 5.056, 9.898], [2.145, 10.183, 7.035], [6.48, 2.259, 6.244], [1.005, 9.957, 11.021], [10.131, 0.107, 7.465], [10.202, 5.732, 6.539], [7.536, 3.674, 10.408], [7.892, 6.78, 5.826], [8.597, 5.654, 6.77], [3.987, 2.076, 7.053], [8.492, 9.428, 5.588], [6.742, 8.662, 12.38], [0.177, 4.598, 10.599], [3.705, 6.28, 9.842], [6.893, 3.708, 13.014], [5.31, 1.259, 6.685], [0.48, 10.253, 5.029], [3.537, 1.891, 9.652], [3.064, 2.584, 8.251], [1.284, 10.48, 9.532], [2.063, 8.746, 11.259], [2.675, 5.5, 8.886], [4.135, 6.031, 11.404], [6.916, 8.728, 10.738], [7.552, 2.729, 18.394], [3.489, 1.11, 15.318], [1.975, 9.374, 21.186], [8.89, 0.329, 17.204], [7.232, 9.29, 17.167], [2.124, 8.517, 17.247], [8.973, 9.374, 21.185], [2.11, 2.371, 15.853], [1.784, 1.493, 18.944], [3.725, 9.048, 22.999], [3.737, 0.588, 19.136], [0.19, 8.007, 18.903], [8.879, 2.421, 14.148], [1.971, 1.401, 20.985], [2.015, 7.087, 18.863], [0.247, 5.548, 19.422], [3.8, 8.071, 19.174], [5.474, 4.122, 21.185], [5.122, 3.182, 17.913], [8.975, 4.126, 21.188], [5.5, 6.969, 18.806], [5.962, 0.476, 13.75], [3.724, 1.355, 22.939], [0.223, 6.607, 22.949], [3.726, 10.487, 21.468], [8.998, 8.089, 17.025], [7.224, 6.606, 22.944], [1.975, 4.126, 21.183], [0.208, 0.152, 19.306], [7.264, 0.264, 19.354], [2.32, 3.142, 17.941], [5.674, 1.505, 18.797], [0.227, 3.796, 22.998], [5.772, 0.382, 17.151], [5.474, 7.901, 22.575], [0.223, 10.489, 21.469], [7.107, 4.342, 17.167], [7.223, 3.796, 23.0], [0.061, 2.743, 19.11], [0.223, 9.049, 22.998], [8.972, 1.402, 20.988], [0.066, 2.893, 16.397], [3.74, 4.551, 17.454], [3.751, 5.524, 19.28], [1.878, 5.698, 17.346], [8.973, 1.434, 18.894], [8.974, 6.834, 18.806], [8.973, 7.902, 22.575], [8.975, 6.653, 20.991], [3.726, 6.606, 22.947], [5.474, 2.65, 22.574], [5.472, 1.401, 20.988], [0.224, 1.356, 22.941], [0.343, 4.286, 17.792], [7.222, 9.047, 22.999], [10.49, 9.784, 15.359], [5.472, 6.649, 20.991], [7.264, 8.072, 18.868], [8.974, 2.65, 22.574], [1.973, 7.903, 22.578], [1.507, 0.7, 17.156], [7.118, 5.519, 19.203], [0.224, 5.241, 21.476], [5.475, 9.372, 21.182], [3.725, 5.239, 21.473], [7.225, 1.355, 22.945], [0.301, 9.461, 17.294], [7.225, 5.238, 21.473], [1.973, 6.653, 20.994], [1.974, 2.651, 22.57], [7.225, 10.489, 21.471], [3.724, 3.797, 22.998], [1.316, 2.298, 14.08], [9.039, 5.219, 17.513], [2.294, 3.716, 12.876], [7.931, 4.842, 15.243], [3.194, 4.072, 15.57], [2.577, 0.696, 13.545], [3.903, 7.176, 14.805], [5.421, 8.305, 17.107], [9.703, 1.235, 15.523], [10.35, 2.187, 12.754], [3.174, 5.421, 12.532], [3.86, 9.49, 17.746], [9.448, 7.721, 14.428], [5.462, 5.662, 17.08], [0.484, 3.883, 11.993], [5.396, 1.321, 15.366]]}, "structure_after_r2SCAN": {"cell_angstrom": [10.5, 10.5, 28.0], "elements": "Si O O O O Si Si O O O Si O Si O O Si Si O Si Si O O O O O O O Si O O Si O O O O O O O Si O Si Si O O Si O Si O O O O Si O O O O Si O O O Si O O Si O O Si O O Si Si Si O O O O Hf O O Hf Hf O O O O O Hf O O O O O Hf O O O Hf O O O O O O Hf O O Hf Hf Hf O O O O O Hf O O Hf Hf Hf O O Hf O O Hf O O O O Hf Hf O O Hf O Hf O Hf Hf O Hf Hf O O O Mg O O Mg Ba O Mg Mg O Mg Ba O O Mg", "tags": "1111101001001000110101010100110100111100100110101001001000011110010110111121112112111211121211222122111121221212211111122222212121221122221222221111111111111111", "positions_angstrom": [[7.707, 3.73, 14.295], [3.458, 9.376, 13.5], [4.482, 7.672, 11.801], [7.584, 10.28, 10.366], [6.745, 3.17, 15.514], [1.683, 9.349, 5.723], [9.15, 6.828, 9.447], [3.358, 4.165, 8.319], [4.925, 0.256, 5.481], [8.071, 7.74, 10.252], [9.61, 0.079, 5.908], [5.833, 0.377, 7.948], [4.17, 1.6, 11.112], [0.012, 7.313, 8.6], [5.95, 8.423, 5.151], [5.747, 9.278, 8.218], [8.716, 2.782, 9.643], [10.021, 3.689, 9.427], [7.364, 8.308, 5.996], [6.357, 3.813, 11.396], [2.105, 6.207, 7.567], [5.617, 5.238, 11.107], [8.967, 1.576, 5.73], [8.608, 10.615, 12.801], [4.511, 8.769, 7.272], [5.675, 8.748, 9.733], [7.072, 8.589, 7.579], [4.584, 9.181, 5.678], [9.284, 1.643, 10.745], [1.067, 0.566, 12.155], [1.116, 0.447, 8.028], [3.352, 2.141, 12.37], [8.209, 4.13, 6.42], [3.106, 8.949, 5.0], [7.432, 9.373, 14.854], [9.708, 5.94, 10.694], [5.569, 2.438, 11.078], [4.242, 10.443, 11.219], [8.014, 2.541, 6.652], [8.266, 6.064, 8.32], [7.139, 10.141, 13.44], [0.682, 6.831, 7.195], [0.907, 7.991, 6.117], [10.009, 9.452, 10.978], [3.62, 9.085, 11.935], [1.533, 2.036, 8.013], [8.906, 0.123, 11.193], [8.243, 2.182, 8.224], [1.557, 5.144, 9.941], [2.145, 10.183, 7.035], [6.48, 2.259, 6.244], [1.074, 9.961, 11.007], [10.131, 0.107, 7.465], [10.202, 5.732, 6.539], [7.633, 3.691, 10.394], [7.892, 6.78, 5.826], [8.597, 5.654, 6.77], [3.987, 2.076, 7.053], [8.492, 9.428, 5.588], [6.785, 8.864, 12.353], [0.189, 4.65, 10.561], [3.753, 6.363, 9.705], [6.839, 3.905, 12.928], [5.31, 1.259, 6.685], [0.48, 10.253, 5.029], [3.492, 1.92, 9.67], [3.064, 2.584, 8.251], [1.325, 10.456, 9.513], [2.14, 8.775, 11.29], [2.675, 5.5, 8.886], [4.227, 6.116, 11.245], [6.965, 8.812, 10.702], [7.658, 3.186, 18.202], [3.587, 1.314, 15.325], [2.094, 9.863, 20.936], [9.036, 0.805, 16.962], [7.38, 9.771, 17.043], [2.216, 9.064, 17.115], [9.092, 9.863, 20.935], [2.269, 2.736, 15.674], [1.892, 1.976, 18.713], [3.844, 9.537, 22.749], [3.84, 1.089, 18.869], [0.309, 8.469, 18.719], [8.943, 2.72, 13.991], [2.089, 1.89, 20.735], [2.165, 7.59, 18.619], [0.36, 6.023, 19.178], [3.953, 8.581, 18.916], [5.593, 4.611, 20.935], [5.236, 3.687, 17.724], [9.094, 4.615, 20.938], [5.604, 7.44, 18.569], [6.084, 0.774, 13.584], [3.842, 1.844, 22.689], [0.342, 7.096, 22.699], [3.844, 10.976, 21.218], [9.141, 8.565, 16.842], [7.343, 7.095, 22.694], [2.094, 4.615, 20.933], [0.316, 0.627, 19.093], [7.39, 0.711, 19.093], [2.467, 3.61, 17.717], [5.784, 1.982, 18.555], [0.346, 4.285, 22.748], [5.896, 0.815, 16.948], [5.592, 8.39, 22.325], [0.342, 10.978, 21.219], [7.205, 4.774, 16.98], [7.342, 4.285, 22.75], [0.171, 3.224, 18.825], [0.342, 9.538, 22.748], [9.09, 1.891, 20.738], [0.252, 3.474, 16.1], [3.841, 5.03, 17.159], [3.878, 6.021, 19.007], [2.019, 6.179, 17.093], [9.098, 1.909, 18.656], [9.107, 7.286, 18.574], [9.092, 8.391, 22.325], [9.094, 7.142, 20.741], [3.844, 7.095, 22.697], [5.592, 3.139, 22.324], [5.59, 1.89, 20.738], [0.342, 1.845, 22.691], [0.478, 4.788, 17.53], [7.341, 9.536, 22.749], [10.705, 10.186, 15.154], [5.59, 7.138, 20.741], [7.388, 8.528, 18.68], [9.093, 3.14, 22.324], [2.092, 8.392, 22.328], [1.455, 1.234, 16.937], [7.234, 5.971, 18.956], [0.343, 5.73, 21.226], [5.594, 9.861, 20.932], [3.844, 5.728, 21.223], [7.344, 1.844, 22.695], [0.388, 9.91, 17.126], [7.343, 5.727, 21.223], [2.092, 7.142, 20.744], [2.093, 3.14, 22.32], [7.344, 10.978, 21.221], [3.843, 4.286, 22.748], [1.304, 2.335, 14.032], [9.151, 5.686, 17.26], [2.371, 3.794, 12.727], [7.942, 5.197, 15.006], [3.387, 4.368, 15.305], [2.549, 0.695, 13.621], [5.116, 7.518, 14.5], [5.589, 8.749, 16.877], [10.025, 1.71, 15.343], [10.386, 2.223, 12.627], [3.286, 5.419, 12.308], [3.998, 10.001, 17.381], [9.74, 8.154, 14.243], [5.589, 6.117, 16.808], [0.515, 3.911, 11.931], [5.479, 1.681, 15.158]]}, "run_times": ["melt and quench of 2 cells with the learned potential PET-MAD, 64 runs (160 atoms): 1,922 to 4,741 s each on 4 vCPUs (AMD EPYC, Intel Xeon).", "r²SCAN relaxation, 128 runs (160 atoms): 96 to 1,049 s each on 16 vCPUs (AMD EPYC, Intel Xeon).", "HSE06 single point, 4 runs (160 atoms): 416 to 700 s each on 16 vCPUs (AMD EPYC, Intel Xeon)."]}